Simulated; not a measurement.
{"formula": "BaSi2O5", "space_group": "C2/c", "property": "point defect", "of": {"defect": "As on Si's site", "site": ["Si", "8f", 0.0664, 0.1069, 0.7711]}, "method": {"name": "HSE06 supercell at one k-point, with the atoms held where r²SCAN left them after a search in PBEsol, and corrected for its size", "program": "VASP 6.6.1, with our DFT code for the band gap and the permittivities, and pydefect 0.10.1 for the correction", "known_error": "Twenty donors' levels were 0.13 eV from measured ones on average, but the eight deeper than 0.1 eV were 0.3 off and the worst 1.2."}, "notes": ["Only the nearest neighbours are listed, so longer bonds may be left out.", "The remaining notes are on the crystal's structure and ground state.", "The gap in r²SCAN is typically 20 to 30% too narrow, by our tests."], "caution": "Some of these results are doubtful; see the notes after them.", "structure": {"cell": {"a": 23.231, "b": 4.657, "c": 13.655, "beta": 97.53}, "sites": [["Ba", "4a", 0, 0, 0], ["Ba", "8f", 0.1638, 0.4523, 0.4362], ["Si", "8f", 0.0664, 0.1069, 0.7711], ["Si", "8f", 0.1022, 0.4116, 0.1504], ["Si", "8f", 0.237, 0.3758, 0.1795], ["O", "4e", 0, 0.77, 0.25], ["O", "8f", 0.0705, 0.4665, 0.5498], ["O", "8f", 0.0693, 0.1217, 0.1807], ["O", "8f", 0.0864, 0.0064, 0.3789], ["O", "8f", 0.1077, 0.3792, 0.7476], ["O", "8f", 0.1687, 0.322, 0.1355], ["O", "8f", 0.2297, 0.0072, 0.9061], ["O", "8f", 0.2369, 0.4354, 0.7806]], "relaxed_in": "r²SCAN", "starting_structure": "a measured one from the Crystallography Open Database"}, "values": {"host_band_gap_eV": 6.57, "stable_charges": [1, -1, -3], "transition_levels": [{"charges": "+1/-1", "above_valence_band_eV": 3.64, "below_conduction_band_eV": 2.93}, {"charges": "-1/-3", "above_valence_band_eV": 6.24, "below_conduction_band_eV": 0.33}]}, "ground_state": {"method": "r²SCAN", "program": "our DFT code", "energy_above_hull_meV_per_atom": 0, "magnetic_order": "none"}, "notes_on_the_results": {"notes": ["Charges from +1 to −3 were calculated, in a supercell of 96 atoms whose images lie 9.3 Å apart. There, at one mean-value k-point, away from Γ, VASP relaxed 22 defect structures with PBEsol, and then, with r²SCAN, the best at each charge that the defect held. A relaxation stops, often at its first step in the second functional, once it is predicted to gain under 4 meV more in the first or 8 meV in the second, and that gain is counted. One that runs out of steps may have up to 50 meV left. The size correction (after Kumagai and Oba) uses a static permittivity of 6.7 to 9.2 by axis. Of three sites it is on the one that is lowest at a charge of +1, by 0.06 and 0.09 eV in PBEsol. Its other charges were started only there, and on another site its levels may differ.", "VASP then ran HSE06 on five of the defect's structures and on the perfect cell, with the atoms held. Those are the states that were stable in r²SCAN or might become so, and the hybrid hasn't tested any other charge. The valence-band top is the perfect cell's highest level, moved by r²SCAN's step from its k-point to the true top, and the gap of 6.6 eV is HSE06's by our DFT code.", "As the Fermi level rises through the gap, the defect's charge goes from +1 to −1, then −3. (+1/−1) lies 3.64 eV above the valence-band top and 2.93 eV below the conduction-band bottom. It takes more than one electron at once (negative U), and there the charge 0 lies 0.32 eV higher. (−1/−3) lies 6.24 eV above the valence-band top and 0.33 eV below the conduction-band bottom. It takes more than one electron at once (negative U), and there the charge −2 lies 0.12 eV higher.", "Counting from the valence-band top, the study from r²SCAN's energies, in the same gap, has (+1/−1) at 3.58 eV; (−1/−3) at 6.21 eV.", "At a charge of +1, it has 4 O at 1.64 to 1.71 Å, where Si had 4 O at 1.58 to 1.65 Å. At a charge of −1, it has 3 O at 1.74 to 1.83 Å, where Si had 4 O at 1.58 to 1.65 Å (of which 1 O is now 2.33 Å away), and lies 0.4 Å off the site, and one O atom has moved 1.0 Å off its site. At a charge of −3, it has 2 O at 1.89 to 1.93 Å, where Si had 4 O at 1.58 to 1.65 Å (of which 2 O are now 2.53 to 3.14 Å away), and lies 0.9 Å off the site, and 2 O atoms have moved 1.0 to 1.1 Å away from the defect's site.", "HSE06 often makes so wide a gap too narrow, by a few tenths of an eV or, in the widest, by over 2 eV, so levels may lie further from one edge or both than is given, and one just inside the true gap may be missed.", "Another form of this crystal is 5 meV per atom lower, so this one may be unstable to a distortion that this supercell can't hold."]}, "run_times": {"this_property": ["Our DFT code, r²SCAN single point (48 atoms, 15 k-points): 13 s on 16 vCPUs (AMD EPYC).", "Our DFT code, HSE06 single point (48 atoms, 10 k-points): 2.6 min on 32 vCPUs (AMD EPYC).", "Our DFT code, r²SCAN single point with band energies (48 atoms, 48 k-points, bands at 4 k-points): 21 s on 16 vCPUs (AMD EPYC).", "Our DFT code, r²SCAN DFPT Γ-point phonons, permittivity and Born charges with their ground state (48 atoms, 15 k-points, further k-points of its own for the field's response): 2.3 min on 16 vCPUs (AMD EPYC).", "pydefect, finite-size charge corrections, 27 runs: 2 to 4 s each on 4 vCPUs, summing to 73 s.", "Its runs, timed or not, include those on the perfect crystal, and the semilocal search for the defect's structures."]}}